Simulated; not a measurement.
{"formula": "TaNbSe4", "space_group": "P-6m2", "property": "relaxed structure and formation energy", "method": {"name": "r²SCAN+rVV10", "program": "dft", "known_error": "On layered crystals in our tests, it missed measured formation enthalpies by 0.08 eV per atom and volumes by 1.9% on average. Its competing phases and elements may have used any of our builds. Put on one zero, their energies agreed within 0.13 meV per atom in nine of ten, but about one magnetic run in fifty ended in another state."}, "notes": ["A learned potential took the relaxation's first steps, and DFT finished it. No distortion of lower symmetry was looked for, except any that an order of spins or orbitals brings, so the crystal may be unstable against one.", "The values with spin–orbit coupling rest on a further run, with no atom moved and the spins started along c. All the others leave it out.", "The hull is built from a list of measured and predicted phases of these elements, in the same method. Most of those were relaxed by a learned potential and then loosely by DFT, which in a few left the potential's cell as it was.", "In our tests the cohesive energies of 22 transition metals missed by 0.4 eV per atom on average, and a compound carries its elements' errors in proportion.", "The states at the Fermi level are averaged over about 0.1 eV.", "A label such as Se1 counts that element's sites, in the structure's order.", "Through its 6 Se, Ta shares edges with 6 Ta. Through its 6 Se, Nb shares edges with 6 Nb.", "The formation energy is relative to bcc Ta, bcc Nb and trigonal Se.", "r²SCAN+rVV10 can give a metal moments that are too large, or that the real one lacks, and can choose the wrong order."], "caution": "Some of these results are doubtful; see the notes after them.", "values": {"formation_energy_eV_per_atom": -0.972, "energy_above_hull_meV_per_atom": 2, "cohesive_energy_eV_per_atom": 5.29, "band_gap_eV": 0.0, "states_at_fermi_level_per_eV_per_atom": 0.32, "unenhanced_sommerfeld_coefficient_mJ_per_K2_per_mol_of_atoms": 0.75, "density_g_per_cm3": 7.25, "volume_Å3_per_atom": 22.52, "magnetic_order": "ferromagnetic", "kind_of_order_is_decided_in_this_method": false, "net_moment_μB_per_formula_unit": 1.67, "formation_energy_with_spin_orbit_eV_per_atom": -0.97, "band_gap_with_spin_orbit_eV": 0.0, "states_at_fermi_level_with_spin_orbit_per_eV_per_atom": 0.35, "dimensions_of_bonding": 2, "is_polar": false, "nearest_neighbours_Å": {"Ta–Se": 2.6, "Nb–Se": 2.61}, "neighbours": {"Ta": "6 Se at 2.60 Å and 6 Ta at 3.46 Å [TaSe₆ trigonal prism]", "Nb": "6 Se at 2.61 Å and 6 Nb at 3.46 Å [NbSe₆ trigonal prism]", "Se1": "3 Nb at 2.61 Å", "Se2": "3 Ta at 2.60 Å"}, "lowest_mixture_of_other_formulas": [{"formula": "TaNb3Se8", "space_group": "Pm", "share_of_atoms": 0.667, "formation_energy_eV_per_atom": -0.993, "structure_is_by_analogy": true}, {"formula": "TaSe2", "space_group": "P6_3/mmc", "share_of_atoms": 0.333, "formation_energy_eV_per_atom": -0.938, "structure_is_from": "the Materials Project"}], "energy_above_that_mixture_meV_per_atom": 2}, "structure": {"cell": {"a": 3.462, "c": 13.014}, "sites": [["Ta", "1a", 0, 0, 0], ["Nb", "1d", "1/3", "2/3", 0.5], ["Se", "2g", 0, 0, 0.3715], ["Se", "2h", "1/3", "2/3", 0.1278]], "relaxed_in": "r²SCAN+rVV10", "before_relaxation": {"source": "a calculated one from the Open Quantum Materials Database", "space_group": "P-6m2", "cell": {"a": 3.466, "c": 13.32}, "sites": [["Ta", "1a", 0, 0, 0], ["Nb", "1d", "1/3", "2/3", 0.5], ["Se", "2g", 0, 0, 0.3731], ["Se", "2h", "1/3", "2/3", 0.1265]]}}, "notes_on_the_results": {"notes": ["The strongest bonds, judged by their lengths, form layers, and the shortest contact between those is Se–Se at 3.75 Å.", "Another structure of this formula, one built by analogy with a form of TaWSe₄, in space group P-6m2 too, lies 1 meV per atom below the crystal, which counts as a tie, and has nearly the same volume.", "The magnetic order is undecided, since the lowest states are too close to rank with confidence."]}, "run_times": {"relaxation_and_ground_state": ["The learned potential PET-MAD, first guess at the structure, which DFT may not use (6 atoms): 15 s on 4 vCPUs (AMD EPYC).", "r²SCAN+rVV10 single point, 4 runs (6 atoms): from 8 s (98 k-points, spin-polarised) to 23 s (432 k-points, spin-polarised, light settings) on 4 vCPUs (AMD EPYC), summing to 54 s.", "r²SCAN+rVV10 single point, 7 runs (spin-polarised, light settings): from 12 s (12 atoms, 150 k-points) to 54 s (24 atoms, 108 k-points) on 16 vCPUs (AMD EPYC), summing to 3.1 min.", "r²SCAN+rVV10 relaxation, 4 runs (spin-polarised): from 17 s (6 atoms, 363 k-points, 7 steps) to 29 s (12 atoms, 392 k-points, 4 steps) on 16 vCPUs (AMD EPYC), summing to 89 s.", "r²SCAN+rVV10 single point, 2 runs (6 atoms, spin-polarised, light settings): 32 s (300 k-points) and 47 s (400 k-points) on 4 vCPUs (AMD EPYC).", "r²SCAN+rVV10 single point with band energies, 2 runs (6 atoms, 784 k-points, spin-polarised): 23 s (bands at 29 k-points) and 25 s (bands at 144 k-points) on 16 vCPUs (AMD EPYC).", "r²SCAN+rVV10 single point with density of states (6 atoms, 243 k-points, 1,944-point k-mesh for the density of states, spin-polarised): 16 s on 16 vCPUs (AMD EPYC).", "r²SCAN+rVV10+SOC single point with density of states (6 atoms, 243 k-points, 1,944-point k-mesh for the density of states): 34 s on 16 vCPUs (AMD EPYC).", "Together these used 1.8 vCPU-hours."]}}